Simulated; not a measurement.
{"formula": "Nb2MoMn", "space_group": "Pmma", "property": "electric field gradients and quadrupole couplings", "method": {"name": "r²SCAN", "program": "dft", "known_error": "In our tests on 74 crystals, none a known magnet or with a U, 83 quadrupole couplings lay typically 10% from the measured ones, but small ones can be far off, and in four salts with nearly degenerate d orbitals Fe's Mössbauer splittings were mostly 1.6 to 3 times too large."}, "notes": ["The gradients are for atoms at rest. Vzz is the tensor's principal value of largest size. A coupling is the size of eQVzz/h, for the isotope's tabulated quadrupole moment Q (Stone, IAEA, INDC(NDS)-0833, 2021). A site's number counts its element's sites in the structure's order.", "The gradients are those of the magnetic state, whose order, uneven filling of the orbitals or slight distortion can give a site a gradient or an asymmetry that the structure's symmetry forbids. Where it makes a site's atoms differ, the largest is given. An NQR line leaves out the hyperfine field of that order, which would split it.", "The remaining notes are on the crystal's structure and ground state.", "r²SCAN can give a metal moments that are too large, or that the real one lacks, and can choose the wrong order."], "caution": "Some of these results are doubtful; see the notes after them.", "structure": {"cell": {"a": 4.44, "b": 3.215, "c": 8.994}, "sites": [["Nb", "2e", 0.25, 0, 0.1233], ["Nb", "2e", 0.25, 0, 0.6249], ["Mo", "2f", 0.25, 0.5, 0.3688], ["Mn", "2f", 0.25, 0.5, 0.8829]], "relaxed_in": "r²SCAN", "starting_structure": "a calculated one from the Alexandria database"}, "values": {"sites": {"Nb1": {"Vzz_1e21_V_per_m2": -1.45, "asymmetry": 0.37, "Vzz_axis": "along b", "isotope": "93Nb", "quadrupole_coupling_size_MHz": 11.2, "highest_NQR_line_MHz": 1.85}, "Nb2": {"Vzz_1e21_V_per_m2": 0.65, "asymmetry": 0.52, "Vzz_axis": "along b", "isotope": "93Nb", "quadrupole_coupling_size_MHz": 5.01, "highest_NQR_line_MHz": 0.817}, "Mo": {"Vzz_1e21_V_per_m2": -2.17, "asymmetry": 0.97, "isotope": "95Mo", "quadrupole_coupling_size_MHz": 1.15, "highest_NQR_line_MHz": 0.307}, "Mn": {"Vzz_1e21_V_per_m2": -1.05, "asymmetry": 0.08, "isotope": "55Mn", "quadrupole_coupling_size_MHz": 8.38, "highest_NQR_line_MHz": 2.51}}}, "ground_state": {"method": "r²SCAN", "program": "dft", "energy_above_hull_meV_per_atom": 67, "magnetic_order": "antiferromagnetic"}, "notes_on_the_results": {"notes": ["By Löwdin's projections, Nb1's d orbitals hold 4.37 electrons, and dxy + dx²−y² − (dxz + dyz)/2 − dz² is −0.02, with z along the axis of Vzz; Nb2's d orbitals hold 4.28 electrons, and dxy + dx²−y² − (dxz + dyz)/2 − dz² is +0.01, with z along the axis of Vzz. These counts move charge from anions to cations, so they compare only between sites with like neighbours, and to about 0.03 electron. A positive imbalance makes Vzz more positive, but uneven p orbitals, which aren't counted, often outweigh it.", "At Mo and Mn, a coarser mesh of k-points may change the gradient by up to a quarter, or by 0.04 × 10²¹ V/m² where it is small.", "Where the asymmetry is near 1, Vzz's sign and axis say little."]}, "run_times": {"this_property": ["r²SCAN single point with electric field gradients, 2 runs (16 atoms, spin-polarised): 74 s (352 k-points) and 2.4 min (720 k-points) on 16 vCPUs (AMD EPYC).", "r²SCAN single point (16 atoms, 352 k-points, spin-polarised): 82 s on 16 vCPUs (AMD EPYC).", "Together these used 80 vCPU-minutes."]}}